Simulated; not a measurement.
{"formula": "Ba2PdP3", "space_group": "P2_1/c", "property": "electric field gradients and quadrupole couplings", "method": {"name": "r²SCAN+rVV10", "program": "dft", "known_error": "In our tests on 74 crystals, 83 quadrupole couplings of various elements lay typically 10% from the measured ones, and within 25% four times in five, though small ones can be far off."}, "notes": ["The gradients are for atoms at rest. Vzz is the tensor's principal value of largest size. A coupling is the size of eQVzz/h, for the isotope's tabulated quadrupole moment Q (Stone, IAEA, INDC(NDS)-0833, 2021). A site's number counts its element's sites in the structure's order."], "caution": "Some of these results are doubtful; see the notes after them.", "values": {"sites": {"Ba1": {"Vzz_1e21_V_per_m2": -3.0, "asymmetry": 0.5, "Vzz_axis": "towards a neighbouring P", "isotope": "137Ba", "quadrupole_coupling_size_MHz": 17.1, "highest_NQR_line_MHz": 8.9}, "Ba2": {"Vzz_1e21_V_per_m2": -3.45, "asymmetry": 0.61, "Vzz_axis": "towards a neighbouring Pd", "isotope": "137Ba", "quadrupole_coupling_size_MHz": 19.7, "highest_NQR_line_MHz": 10.4}, "Pd": {"Vzz_1e21_V_per_m2": null}, "P1": {"Vzz_1e21_V_per_m2": 7.32, "asymmetry": 0.05}, "P2": {"Vzz_1e21_V_per_m2": 6.53, "asymmetry": 0.41}, "P3": {"Vzz_1e21_V_per_m2": 7.06, "asymmetry": 0.32}}}, "structure": {"cell": {"a": 6.451, "b": 7.202, "c": 12.822, "beta": 91.89}, "sites": [["Ba", "4e", 0.1214, 0.2446, 0.1629], ["Ba", "4e", 0.3321, 0.7491, 0.5609], ["Pd", "4e", 0.3843, 0.6, 0.3065], ["P", "4e", 0.1845, 0.108, 0.9047], ["P", "4e", 0.1853, 0.0918, 0.4046], ["P", "4e", 0.4031, 0.5733, 0.808]], "relaxed_in": "r²SCAN+rVV10", "starting_structure": "a calculated one from the Materials Project"}, "ground_state": {"method": "r²SCAN+rVV10", "program": "dft", "energy_above_hull_meV_per_atom": 0, "magnetic_order": "none"}, "notes_on_the_results": {"notes": ["In 10²¹ V/m², Vzz comes out as +14.3 (asymmetry 0.39) at Pd. That isn't given as a value, since it's what is left of large parts that cancel, on which our codes have disagreed.", "At P1, P2 and P3, a coarser mesh of k-points may change the gradient by up to a quarter, or by 0.04 × 10²¹ V/m² where it is small."]}, "run_times": {"this_property": ["r²SCAN+rVV10 single point with electric field gradients, 2 runs (24 atoms): 30 s (144 k-points) and 42 s (336 k-points) on 16 vCPUs (AMD EPYC)."]}}